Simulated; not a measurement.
{"formula": "Cs2LiGaAs2", "space_group": "Ibam", "property": "Bader charges", "method": {"name": "r²SCAN+rVV10, with Bader's analysis of the density", "program": "our DFT code", "known_error": "In our tests on over 100 crystals, our DFT code's and VASP's mean charges of an element differed by 0.01 e in the median, and by about 0.3 e at most, in perchlorates, where our DFT code's match a calculation with all the electrons."}, "notes": ["A Bader charge is not an oxidation state: in a salt it's usually smaller, and in an alloy it also counts how the atoms share the space.", "Our own script averages the atoms' charges, and gives any maximum of the density on a bond between two like atoms of a non-metal or metalloid to those atoms.", "The remaining notes are on the crystal's structure and ground state.", "The gap in r²SCAN+rVV10 is typically 20 to 30% too narrow, by our tests."], "values": {"mean_charges_e": {"Cs": 0.68, "Li": 0.87, "Ga": 0.62, "As": -1.43}, "mean_basin_volumes_Å3": {"Cs": 37.5, "Li": 4.1, "Ga": 16.2, "As": 38.2}}, "structure": {"cell": {"a": 6.477, "b": 16.477, "c": 6.437}, "sites": [["Cs", "8j", 0.2302, 0.1734, 0], ["Li", "4a", 0, 0, 0.25], ["Ga", "4b", 0.5, 0, 0.25], ["As", "8j", 0.2219, 0.4192, 0]], "relaxed_in": "r²SCAN+rVV10", "starting_structure": "a calculated one, made by putting other elements into a structure from the Materials Project or the Crystallography Open Database and relaxing it with the learned potential PET-OMat"}, "ground_state": {"method": "r²SCAN+rVV10", "program": "our DFT code", "energy_above_hull_meV_per_atom": 0, "magnetic_order": "none"}, "run_times": {"this_property": ["Our DFT code, r²SCAN+rVV10 single point with Bader charges (12 atoms, 120 k-points): 44 s on 4 vCPUs (Intel Xeon)."]}}